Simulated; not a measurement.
{"material": "amorphous Al₅₆Si₃₀P₁₄ oxide", "nominal_atomic_percent": {"Al": 20.07, "O": 64.16, "P": 5.02, "Si": 10.75}, "how_its_cells_were_made": "The learned potential PET-MAD-S 1.6 cooled 6 melts of about 101 atoms (starting temperature 3900 to 4300 K) at 86 to 94 K/ps, with its pressure corrected to DFT's, to 45% of their starting temperature, and then to 300 K in a few ps. VASP, in r²SCAN+rVV10 without spin, then relaxed each glass's atoms and volume at 0 K. Springs kept the hot anions from pairing. So fast a quench leaves more disorder than a real glass has, and the composition may really crystallise or unmix.", "cell": "Number 4 of 6. One cell's values scatter about the glass's.", "atoms_in_the_cell": {"Al": 21, "O": 66, "P": 5, "Si": 11}, "structure": {"method": "A learned potential's quench, last relaxed in r²SCAN+rVV10 by our DFT code.", "cubic_cell_side_angstrom": 11.178, "positions_angstrom": {"Al": [[5.48, 2.24, 4.95], [0.06, 3.32, 1.35], [1.74, 1.37, 0.36], [1.8, 4.41, 3.71], [3.04, 10.8, 9.11], [3.85, 8.19, 9.42], [1.11, 1.91, 8.7], [7.06, 8.27, 2.28], [10.51, 2.17, 3.68], [6.8, 10.9, 2.37], [9.48, 9.5, 6.82], [0.89, 7.01, 10.63], [7.18, 2.84, 9.58], [9.78, 1.28, 10.55], [0.13, 9.2, 1.73], [9.49, 6.91, 4.69], [8.06, 2.64, 1.47], [6.46, 6.72, 5.8], [4.9, 9.44, 6.46], [9.58, 2.66, 7.69], [7.72, 8.92, 5.03]], "O": [[6.99, 5.69, 7.08], [2.7, 10.95, 3.56], [1.09, 4.59, 5.33], [5.36, 5.38, 2.74], [6.36, 1.58, 8.71], [4.01, 0.91, 8.5], [7.57, 6.71, 1.82], [8.51, 8.3, 10.6], [3.75, 9.87, 10.5], [0.85, 3.13, 2.94], [1.89, 0.81, 9.88], [5.44, 8.1, 2.82], [4.35, 1.81, 3.73], [1.49, 10.22, 5.71], [0.54, 9.49, 3.37], [11.13, 1.6, 0.48], [1.33, 1.12, 7.14], [10.21, 6.69, 3.17], [3.94, 4.25, 10.3], [4.05, 9.16, 8.01], [0.45, 0.91, 4.18], [1.7, 10.06, 8.18], [1.63, 5.55, 10.28], [6.36, 8.46, 6.18], [8.35, 2.37, 10.81], [6.37, 4.54, 9.45], [8.57, 6.15, 9.2], [8.63, 1.66, 6.65], [10.69, 10.65, 7.17], [0.4, 7.51, 1.12], [7.45, 9.62, 3.47], [1.31, 10.06, 0.67], [7.71, 7.06, 4.61], [10.79, 3.76, 7.15], [5.63, 11.01, 6.96], [10.81, 5.01, 1.09], [8.2, 10.53, 5.97], [7.15, 1.29, 1.96], [10.07, 5.75, 5.87], [9.67, 9.59, 1.44], [5.92, 3.89, 4.63], [9.66, 2.71, 2.17], [9.17, 0.99, 4.27], [8.98, 10.93, 10.48], [1.76, 3.21, 0.32], [1.51, 5.82, 2.78], [10.47, 1.84, 8.98], [7.17, 4.1, 1.33], [5.05, 2.24, 6.66], [1.91, 3.39, 8.86], [6.83, 1.13, 4.93], [4.98, 6.13, 5.1], [5.6, 5.97, 0.33], [10.84, 7.51, 9.56], [4.2, 9.28, 4.82], [2.45, 7.95, 10.62], [4.65, 6.67, 9.25], [3.26, 8.9, 1.95], [3.14, 1.05, 1.35], [10.05, 3.48, 4.82], [8.28, 3.65, 8.38], [9.5, 8.54, 5.38], [3.51, 4.38, 4.07], [8.91, 8.51, 8.05], [4.99, 10.7, 2.65], [7.15, 9.68, 1.03]], "P": [[1.02, 10.8, 7.04], [10.82, 4.41, 5.75], [5.27, 1.13, 7.69], [4.91, 4.94, 4.14], [8.24, 0.83, 5.42]], "Si": [[3.75, 0.71, 2.78], [4.35, 9.18, 3.2], [6.53, 5.53, 1.58], [8.63, 9.68, 0.24], [9.26, 7.63, 9.33], [5.04, 5.4, 10.14], [7.61, 5.17, 8.42], [2.29, 4.12, 10.23], [2.7, 9.26, 0.49], [0.1, 6.17, 2.11], [1.2, 10.72, 4.13]]}}, "density": {"method": "The volume that VASP's r²SCAN+rVV10 gave after the learned potential's quench.", "known_error": "It was 4% from the measured density (root mean square) in 45 oxide glasses and dense films.", "g_per_cm3": 2.48}, "thermal_conductivity": {"method": "Calculated by the harmonic theory of Allen and Feldman, in r²SCAN+rVV10 without spin, by our plane-wave PAW DFT code. That relaxed the cell's atoms again at its volume, to 0.003 eV/Å, and found its force constants by perturbation theory, at 500 eV and Γ. They were interpolated to 4×4×4 wavevectors, with the long-ranged forces of the Born charges. A mode's diffusivity sums its couplings to the others by the heat flux, and we gave that sum's delta function a Gaussian's standard deviation of 1.5 meV, which is four spacings of the lower half of the modes. The modes have Bose–Einstein statistics, and the structure is frozen at every temperature. Anharmonicity, the long free paths of sound waves, any electrons' heat and a film's interfaces are left out.", "known_error": "It usually reads low, and it failed its check on films. For about 55 bulk oxide glasses at room temperature, it gave a median 0.8 of the measured value, and 0.65 to 1.1 for eight in ten. About a quarter of those were measured as diffusivities, which we multiplied by our own heat capacities. For 19 oxide and nitride films the median was 0.8 too, but that range was 0.5 to 1.6, and it predicted the changes between one laboratory's films no better than assuming none. In–Zn and In–Ga–Zn oxides read 0.45 to 0.75, and no oxide of Hf or Zr could be checked. Other temperatures are nearly unchecked, and the cold values can be much lower still, as Si₃N₄'s was at 100 K.", "at_300_k_w_per_m_k": 0.961, "along_x_y_and_z_at_300_k_w_per_m_k": [0.887, 1.02, 0.972], "by_temperature_w_per_m_k": {"100 K": 0.449, "150 K": 0.641, "200 K": 0.781, "250 K": 0.884, "300 K": 0.961, "400 K": 1.06, "500 K": 1.13, "600 K": 1.17}}, "dielectric_response": {"method": "Perturbation theory in r²SCAN+rVV10 by our DFT code, on a shifted 2×2×2 mesh, with the ions' part from the harmonic modes at Γ. One soft mode can dominate that part in a cell.", "known_error": "These weren't themselves checked against measurements. In 356 oxide cells both constants were a median 2% above those of a method in VASP, whose static constant erred by about 25% against measured oxides. That one was 1.6 to 1.8 times too high for five of nine films with much La or Zr, and only 0.4 to 0.6 of the four highest measured constants, those of Nb₂O₅, SrTa₂O₆, LaLuO₃ and a bismuth borate.", "electronic_dielectric_constant": 2.33, "static_dielectric_constant": 5.28, "mean_born_charges_e": {"Al": 2.71, "O": -1.65, "P": 3.5, "Si": 3.16}}, "run_times": ["r²SCAN+rVV10 relaxation, perturbation theory with a field and Allen–Feldman sums in our DFT code (103 atoms): 433 s on 16 vCPUs (AMD EPYC)."]}